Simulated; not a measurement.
{"material": "amorphous Si₇₀Sr₂₄Al₆ oxynitride with 68% N", "nominal_atomic_percent": {"Al": 2.62, "N": 38.32, "O": 18.03, "Si": 30.55, "Sr": 10.48}, "how_its_cells_were_made": "The learned potential PET-MAD-S 1.6 cooled 6 melts of about 101 atoms (starting temperature 3800 to 4000 K) at 83 to 89 K/ps, with its pressure corrected to DFT's, to 45% of their starting temperature, and then to 300 K in a few ps. VASP, in r²SCAN+rVV10 without spin, then relaxed each glass's atoms and volume at 0 K. Springs kept the hot anions from pairing. So fast a quench leaves more disorder than a real glass has, and the composition may really crystallise or unmix.", "cell": "Number 1 of 6. One cell's values scatter about the glass's.", "atoms_in_the_cell": {"Al": 3, "N": 39, "O": 18, "Si": 31, "Sr": 10}, "structure": {"method": "A learned potential's quench, last relaxed in r²SCAN+rVV10 by our DFT code.", "cubic_cell_side_angstrom": 10.88, "positions_angstrom": {"Al": [[7.66, 2.04, 3.95], [10.61, 2.97, 3.45], [0.37, 4.76, 8.2]], "N": [[3.06, 1.82, 10.87], [0.31, 6.22, 0.5], [7.26, 8.4, 3.66], [8.21, 0.59, 7.42], [1.82, 10.22, 3.81], [4.97, 8.79, 10.82], [1.24, 6.38, 8.77], [3.03, 10.24, 1.41], [5.51, 0.12, 8.96], [0.61, 8.83, 1.35], [1.5, 3.83, 7.05], [3.74, 10.49, 6.5], [9.29, 6.96, 5.05], [1.06, 3.78, 2.38], [7.35, 5.71, 3.16], [0.84, 2.0, 4.76], [7.3, 8.78, 9.57], [4.64, 7.78, 5.69], [9.12, 2.19, 2.88], [9.03, 9.62, 5.41], [0.48, 0.76, 2.11], [2.93, 7.38, 0.12], [5.35, 1.23, 1.59], [2.43, 4.56, 10.35], [7.62, 7.58, 7.15], [10.78, 4.46, 4.69], [10.39, 8.46, 7.39], [4.07, 3.76, 1.69], [5.92, 6.05, 0.6], [1.18, 6.66, 3.14], [5.9, 2.85, 3.89], [7.3, 5.58, 9.01], [8.85, 10.21, 2.33], [7.34, 0.35, 4.48], [10.03, 2.44, 6.75], [9.6, 5.2, 7.22], [9.95, 4.43, 9.59], [4.97, 8.44, 8.05], [2.94, 1.71, 2.96]], "O": [[7.58, 2.85, 5.73], [0.76, 6.44, 6.19], [4.71, 6.19, 9.37], [8.54, 5.36, 0.75], [2.75, 4.46, 4.03], [5.06, 4.27, 6.05], [5.16, 3.72, 10.01], [9.23, 7.14, 9.78], [6.74, 3.6, 1.44], [2.23, 8.27, 7.09], [9.49, 7.29, 2.39], [5.37, 1.75, 6.56], [2.74, 10.04, 9.7], [0.91, 0.85, 9.27], [3.32, 1.47, 8.23], [7.87, 3.13, 8.3], [6.42, 9.71, 6.25], [9.32, 1.01, 0.31]], "Si": [[7.81, 7.34, 8.88], [1.48, 0.97, 3.58], [9.74, 5.77, 10.62], [3.76, 8.84, 6.85], [2.71, 3.39, 2.68], [0.85, 7.45, 7.54], [8.63, 4.59, 8.45], [1.19, 5.08, 3.55], [5.49, 2.79, 2.22], [0.37, 3.19, 5.97], [7.74, 10.65, 6.06], [6.04, 8.19, 6.7], [9.58, 0.78, 1.93], [0.22, 7.27, 1.87], [8.17, 9.85, 3.81], [5.92, 3.0, 5.6], [5.73, 9.38, 9.3], [3.26, 9.14, 0.1], [8.47, 2.18, 7.07], [7.17, 5.19, 1.61], [3.69, 0.97, 1.45], [3.63, 3.53, 10.85], [4.63, 7.09, 10.78], [4.63, 0.57, 7.61], [9.04, 8.15, 6.34], [10.17, 5.71, 5.75], [1.78, 6.13, 10.43], [2.51, 0.82, 9.51], [1.4, 10.06, 2.11], [8.3, 7.04, 3.6], [5.9, 5.2, 9.91]], "Sr": [[3.41, 5.63, 7.38], [5.01, 5.89, 4.06], [7.0, 1.62, 10.29], [0.64, 8.42, 4.69], [0.08, 0.19, 6.88], [3.11, 2.43, 5.87], [7.41, 8.49, 1.14], [10.17, 9.75, 10.12], [4.9, 10.16, 4.18], [0.36, 2.67, 0.06]]}}, "density": {"method": "The volume that VASP's r²SCAN+rVV10 gave after the learned potential's quench.", "known_error": "It was 4% from the measured density (root mean square) in 45 oxide glasses and dense films.", "g_per_cm3": 3.43}, "thermal_conductivity": {"method": "Calculated by the harmonic theory of Allen and Feldman, in r²SCAN+rVV10 without spin, by our plane-wave PAW DFT code. That relaxed the cell's atoms again at its volume, to 0.003 eV/Å, and found its force constants by perturbation theory, at 500 eV and Γ. They were interpolated to 4×4×4 wavevectors, with the long-ranged forces of the Born charges. A mode's diffusivity sums its couplings to the others by the heat flux, and we gave that sum's delta function a Gaussian's standard deviation of 1.5 meV, which is four spacings of the lower half of the modes. The modes have Bose–Einstein statistics, and the structure is frozen at every temperature. Anharmonicity, the long free paths of sound waves, any electrons' heat and a film's interfaces are left out.", "known_error": "It usually reads low, and it failed its check on films. For about 55 bulk oxide glasses at room temperature, it gave a median 0.8 of the measured value, and 0.65 to 1.1 for eight in ten. About a quarter of those were measured as diffusivities, which we multiplied by our own heat capacities. For 19 oxide and nitride films the median was 0.8 too, but that range was 0.5 to 1.6, and it predicted the changes between one laboratory's films no better than assuming none. In–Zn and In–Ga–Zn oxides read 0.45 to 0.75, and no oxide of Hf or Zr could be checked. Other temperatures are nearly unchecked, and the cold values can be much lower still, as Si₃N₄'s was at 100 K.", "at_300_k_w_per_m_k": 0.883, "along_x_y_and_z_at_300_k_w_per_m_k": [0.934, 0.922, 0.794], "by_temperature_w_per_m_k": {"100 K": 0.363, "150 K": 0.551, "200 K": 0.694, "250 K": 0.802, "300 K": 0.883, "400 K": 0.994, "500 K": 1.06, "600 K": 1.1}}, "dielectric_response": {"method": "Perturbation theory in r²SCAN+rVV10 by our DFT code, on a shifted 2×2×2 mesh, with the ions' part from the harmonic modes at Γ. One soft mode can dominate that part in a cell.", "known_error": "These weren't themselves checked against measurements. In 356 oxide cells both constants were a median 2% above those of a method in VASP, whose static constant erred by about 25% against measured oxides. That one was 1.6 to 1.8 times too high for five of nine films with much La or Zr, and only 0.4 to 0.6 of the four highest measured constants, those of Nb₂O₅, SrTa₂O₆, LaLuO₃ and a bismuth borate.", "electronic_dielectric_constant": 3.62, "static_dielectric_constant": 9.94, "mean_born_charges_e": {"Al": 2.6, "N": -2.36, "O": -2.06, "Si": 3.1, "Sr": 2.52}}, "run_times": ["r²SCAN+rVV10 relaxation, perturbation theory with a field and Allen–Feldman sums in our DFT code (101 atoms): 516 s on 16 vCPUs (AMD EPYC)."]}